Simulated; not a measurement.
{"formula": "WSeS", "space_group": "P-6m2", "property": "vacancy", "of": {"defect": "Se vacancy", "charge": 0}, "method": {"name": "r²SCAN+rVV10 supercell, relaxed in a fixed cell", "program": "our DFT code", "known_error": "In 25 pure metals the vacancy's energy was 0.3 eV from the measured one on average and up to 1.1 eV off, and five vacancies other than O's in compounds with a gap were 0.2 to 1.1 eV too low; no alloy or metallic compound was checked, and of magnetic compounds only two oxides, whose O vacancies were 0.3 and 0.9 eV too high."}, "notes": ["It is in a supercell of 72 atoms that repeats every 11.2 Å.", "In the compound the chemical potential of Se is at most its element's, and wherever it is lower, the vacancy costs less by as much.", "Only the neutral defect was calculated, though in a crystal with a gap a charged one may cost less.", "The values leave out spin–orbit coupling.", "The remaining notes are on the crystal's structure and ground state.", "With spin–orbit coupling a gap in r²SCAN+rVV10 is usually too narrow, so it needn't be nearer the real one than the gap without."], "caution": "The crystal's structure or ground state is in some doubt; see the notes after the results.", "structure": {"cell": {"a": 3.232, "c": 12.826}, "sites": [["W", "1a", 0, 0, 0], ["W", "1d", "1/3", "2/3", 0.5], ["Se", "2g", 0, 0, 0.3682], ["S", "2h", "1/3", "2/3", 0.1203]], "relaxed_in": "r²SCAN+rVV10", "starting_structure": "a calculated one from the Alexandria database"}, "values": {"formation_energy_with_its_atom_put_in_its_element_eV": 2.66, "the_same_with_no_atom_moved_eV": 3.07, "element_as": "trigonal Se (space group P3_121)", "change_of_net_moment_muB": 0.0}, "ground_state": {"method": "r²SCAN+rVV10", "program": "our DFT code", "energy_above_hull_meV_per_atom": 13, "magnetic_order": "none"}, "repeats": [{"of": "a vacancy", "report": ["Vacancy of Se, by VASP in r²SCAN+rVV10, with the atoms where our DFT code left them: 2.64 eV, against trigonal Se (space group P3_121). VASP was run without spin, since the first relaxation ended with no moment, so it doesn't check the moment.", "It ran on the relaxation's k-points, where it gave 2.63 eV, and takes the first calculation's correction for finer ones. Its own bands weren't checked for crowding by electrons or holes.", "The repeat keeps the first calculation's atoms and supercell, so it doesn't show whether a lower form was missed, or test the supercell's size."]}], "notes_on_the_results": {"notes": ["Relaxing moves the nearest atoms: 3 W by 0.05 Å inwards on average.", "The crystal's gap in r²SCAN+rVV10 is 0.84 eV, and the vacancy leaves no level deep in it, and no free electrons or holes. Its filled levels lie in the valence band or near it, so any electrons that it frees lie that low, which doesn't rule out a deep donor.", "A learned potential (PET-OMat) gave DFT its first guess, and found no other low minimum by pushing the atoms around this vacancy.", "The remaining notes are on the crystal's structure and ground state.", "The crystal's relaxation began in space group P3m1 with 6 atoms in the primitive cell, and ended within 0.03 Å of the higher symmetry of space group P-6m2.", "At its size, the gap in r²SCAN+rVV10 is typically 20 to 40% too narrow, by our tests, and can be under half the real one."]}, "run_times": {"this_property": ["The learned potential PET-OMat, relaxations of a supercell with a vacancy (71 atoms, 1 defect position): 47 s on 16 vCPUs (AMD EPYC).", "Our DFT code, r²SCAN+rVV10 relaxation in a fixed cell, 2 runs (2×2×2 k-mesh): 36 s (71 atoms, 5 steps) and 38 s (72 atoms, 4 steps) on 16 vCPUs (AMD EPYC).", "Our DFT code, r²SCAN+rVV10 single point, 4 runs (71 atoms): from 20 s (2×2×2 k-mesh) to 74 s (48 k-points) on 16 vCPUs (AMD EPYC), summing to 3.2 min.", "Our DFT code, r²SCAN+rVV10 single point, 2 runs (6 atoms): 9 s (96 k-points) and 12 s (576 k-points) on 4 vCPUs (AMD EPYC).", "Together these used 85 vCPU-minutes.", "Its runs, timed or not, include those on the perfect crystal, but not any shared ones behind its element's energy."]}}